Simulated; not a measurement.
{"formula": "KHC2O4", "space_group": "P2_1/c", "property": "surface energy and band edges", "of": {"face": "(0 1 0)", "termination": "KO, with O at 0.47 Å beneath it as cut"}, "method": {"name": "r²SCAN+rVV10 on a slab, with HSE06 for the band edges that are marked so", "program": "dft", "known_error": "In our tests on ten faces, ionisation energies were on average 0.4 eV off in HSE06 and 0.8 in r²SCAN, and up to 1.1 and 1.7 too low (MgO), and seven faces' affinities 0.3 and 0.4 eV off on average, and up to 0.9 and 1.2; the surface energy is untested."}, "notes": ["The cut breaks 20.2 K–O (2.75 to 2.80 Å) bonds per nm², for the two new faces together.", "The slab is bare and stoichiometric. A learned potential (PET-OMat) chose its cut and starting positions, from which r²SCAN+rVV10 relaxed it, with its middle held. A reconstruction may have been missed.", "The remaining notes are on the crystal's structure and ground state.", "The gap in r²SCAN+rVV10 is typically 20 to 30% too narrow, by our tests."], "values": {"surface_energy_J_per_m2": 0.41, "ionisation_energy_eV": 5.98, "electron_affinity_eV": 2.64, "ionisation_energy_hse06_eV": 6.82, "electron_affinity_hse06_eV": 2.15, "gap_at_face_eV": 3.35, "tensile_surface_stress_averaged_over_directions_N_per_m": 0.2, "outer_atoms_move_out_from_slab_middle_A": {"O": 0.0, "K": -0.15}}, "structure": {"cell": {"a": 4.243, "b": 12.938, "c": 7.086, "beta": 98.37}, "sites": [["K", "4e", 0.2145, 0.0666, 0.2623], ["H", "4e", 0.1411, 0.7243, 0.9818], ["C", "4e", 0.3052, 0.155, 0.7189], ["C", "4e", 0.4125, 0.6748, 0.6198], ["O", "4e", 0.1359, 0.2326, 0.6657], ["O", "4e", 0.2709, 0.6025, 0.5348], ["O", "4e", 0.2713, 0.0652, 0.6572], ["O", "4e", 0.3437, 0.7277, 0.0864]], "relaxed_in": "r²SCAN+rVV10", "starting_structure": "a calculated one from the Materials Project", "slab": {"atoms": 64, "thickness_A": 25.9, "surface_cell": {"a": 4.24, "b": 7.09, "gamma": 98.4}}}, "ground_state": {"method": "r²SCAN+rVV10", "program": "dft", "energy_above_hull_meV_per_atom": 82, "magnetic_order": "none"}, "run_times": {"this_property": ["The learned potential PET-OMat, first guess at the structure, which DFT may not use (32 atoms): 15 s on 4 vCPUs (AMD EPYC).", "The learned potential PET-OMat, screening and relaxations of candidate slabs, 4 runs: from 2.0 min (at most 128 atoms, 1 face) to 37 min (at most 128 atoms, 15 faces) on 16 vCPUs (AMD EPYC), summing to 54 min.", "r²SCAN+rVV10 relaxation in a fixed cell, 8 runs (cell with vacuum): from 16 s (32 atoms, 12 k-points, 8 steps) to 2.3 min (192 atoms, 4 k-points, 7 steps) on 16 vCPUs (AMD EPYC), summing to 10 min.", "r²SCAN+rVV10 single point, 14 runs: from 5 s (32 atoms, 36 k-points) to 66 s (192 atoms, 4 k-points, cell with vacuum) on 16 vCPUs, summing to 7.0 min.", "r²SCAN+rVV10 single point (32 atoms, 6 k-points, cell with vacuum): 16 s on 4 vCPUs (AMD EPYC).", "r²SCAN+rVV10 single point with band energies, 4 runs (cell with vacuum): from 32 s (64 atoms, 15 k-points, bands at 35 k-points) to 3.5 min (192 atoms, 4 k-points, bands at 14 k-points) on 16 vCPUs (AMD EPYC), summing to 8.5 min.", "r²SCAN+rVV10 single point with band energies, 2 runs (32 atoms, bands at 1 k-point): 12 s (18 k-points) and 12 s (20 k-points) on 4 vCPUs (AMD EPYC).", "HSE06 single point with band energies (32 atoms, 18 k-points, bands at 2 k-points): 17 s on 16 vCPUs (AMD EPYC).", "HSE06 single point, 4 runs (cell with vacuum): from 19 s (32 atoms, 6 k-points) to 2.1 min (128 atoms, 2 k-points) on 16 vCPUs (AMD EPYC), summing to 6.0 min.", "Together these used 23 vCPU-hours.", "These runs were for 4 cuts of its faces together."]}}